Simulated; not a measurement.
{"formula": "CrFe8", "space_group": "I4/mmm", "property": "relaxed structure and formation energy", "method": {"name": "r²SCAN", "program": "dft", "known_error": "On magnetic metals in our tests, it missed measured formation enthalpies by 0.08 eV per atom and volumes by 2% on average. Its competing phases and elements may have used any of our builds. Put on one zero, their energies agreed within 0.13 meV per atom in nine of ten, but about one magnetic run in fifty ended in another state."}, "notes": ["A learned potential took the relaxation's first steps, and DFT finished it. No distortion of lower symmetry was looked for, except any that an order of spins or orbitals brings, so the crystal may be unstable against one.", "The hull is built from a list of measured and predicted phases of these elements, in the same method. Most of those were relaxed by a learned potential and then loosely by DFT, which in a few left the potential's cell as it was.", "In our tests the cohesive energies of 22 transition metals missed by 0.4 eV per atom on average, and a compound carries its elements' errors in proportion.", "The states at the Fermi level are averaged over about 0.1 eV.", "A label such as Fe1 counts that element's sites, in the structure's order.", "The formation energy is relative to antiferromagnetic bcc Cr and ferromagnetic bcc Fe.", "Our list of phases has no other structure of this formula, so none was compared.", "r²SCAN puts the magnetic metals Cr, Fe and Co too low in energy beside many of their compounds, so one that has been made can seem unstable, most of all where that element is among its competing phases. In our tests, the formation energies of CoSb, Co₂P, Zr₂Co, HfCo₂, FeGe, FeSi and Cr₃Si lay about 0.1 to 0.2 eV per atom above measured ones, but those of Pt's alloys with Cr or Fe (CrPt₃, FePt, FePt₃ and Fe₃Pt) lay about as far below.", "r²SCAN can give a metal moments that are too large, or that the real one lacks, and can choose the wrong order."], "structure": {"cell": {"a": 8.553, "c": 2.891}, "sites": [["Cr", "2a", 0, 0, 0], ["Fe", "8h", 0.3317, 0.3317, 0], ["Fe", "8i", 0.3338, 0, 0]], "relaxed_in": "r²SCAN", "before_relaxation": {"source": "a calculated one from the Alexandria database", "space_group": "I4/mmm", "cell": {"a": 8.479, "c": 2.88}, "sites": [["Cr", "2a", 0, 0, 0], ["Fe", "8h", 0.3336, 0.3336, 0], ["Fe", "8i", 0.3336, 0, 0]]}}, "values": {"formation_energy_eV_per_atom": 0.02, "energy_above_hull_meV_per_atom": 20, "cohesive_energy_eV_per_atom": 4.51, "band_gap_eV": 0.0, "states_at_fermi_level_per_eV_per_atom": 0.38, "unenhanced_sommerfeld_coefficient_mJ_per_K2_per_mol_of_atoms": 0.9, "density_g_per_cm3": 7.83, "volume_Å3_per_atom": 11.75, "magnetic_order": "ferrimagnetic", "kind_of_order_is_decided_in_this_method": true, "net_moment_μB_per_formula_unit": 17.71, "dimensions_of_bonding": 3, "is_polar": false, "nearest_neighbours_Å": {"Fe–Fe": 2.45, "Cr–Fe": 2.5}, "neighbours": {"Cr": "12 Fe (8 at 2.50 and 4 at 2.86 Å) and 2 Cr at 2.89 Å", "Fe1": "12 Fe (6 at 2.45 to 2.48 and 6 at 2.84 to 2.89 Å) and 2 Cr at 2.50 Å", "Fe2": "13 Fe (8 at 2.48, 3 at 2.84 and 2 at 2.89 Å) and 1 Cr at 2.86 Å"}, "lowest_mixture_of_other_formulas": [{"formula": "Fe", "share_of_atoms": 0.889}, {"formula": "Cr", "share_of_atoms": 0.111}], "energy_above_that_mixture_meV_per_atom": 20}, "notes_on_the_results": {"notes": ["The relaxed crystal is itself among the listed phases, one from Alexandria."]}, "run_times": {"relaxation_and_ground_state": ["The learned potential PET-OMat, first guess at the structure, which DFT may not use (9 atoms): 8 s on 4 vCPUs (AMD EPYC).", "r²SCAN single point (9 atoms, 81 k-points, spin-polarised): 1.8 min on 4 vCPUs (AMD EPYC).", "r²SCAN single point, 2 runs (9 atoms, 648 k-points, spin-polarised, light settings): 2.4 to 3.2 min each on 16 vCPUs (AMD EPYC).", "r²SCAN relaxation, 2 runs (9 atoms, 375 k-points, spin-polarised): 16 s (7 steps) and 61 s (14 steps) on 16 vCPUs (AMD EPYC).", "r²SCAN single point, 6 runs (9 atoms): from 12 s (648 k-points, light settings) to 26 s (768 k-points, spin-polarised) on 4 vCPUs (AMD EPYC), summing to 1.9 min.", "r²SCAN single point, 49 runs (spin-polarised): from 12 s to 58 s (both of those: 9 atoms, 648 k-points, light settings) on 16 vCPUs (AMD EPYC), summing to 18 min.", "r²SCAN single point with band energies (9 atoms, 768 k-points, bands at 229 k-points, spin-polarised): 19 s on 16 vCPUs (AMD EPYC).", "Together these used 7.0 vCPU-hours."]}}